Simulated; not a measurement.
{"formula": "Cs2AgH3", "space_group": "C2/c", "property": "spin–orbit splittings at the band edges", "method": {"name": "r²SCAN with spin–orbit coupling", "program": "dft", "known_error": "In our tests on 11 semiconductors with no atom heavier than tellurium, r²SCAN's split-off energies were typically 5% under the measured ones (in Carrier and Wei, arXiv:cond-mat/0403409), while its gaps are usually too narrow, and its spin splittings have had only one test against measurement (Sakano et al., arXiv:1205.3005)."}, "notes": ["The bands, and so the gap, were made self-consistent with spin–orbit coupling, with no atom moved.", "The crystal has an inversion, which with time reversal keeps every level twofold, so no band's spins are split.", "Coordinates of k are in the reciprocal axes of the conventional cell.", "The remaining notes are on the crystal's structure and ground state.", "The gap in r²SCAN is typically 20 to 30% too narrow, by our tests."], "values": {"r²SCAN_gap_without_the_coupling_eV": 2.27, "r²SCAN_gap_with_the_coupling_eV": 2.26, "valence_top_at": "near k = (0.58, 0.47, −0.11)", "conduction_bottom_at": "zone-boundary point k = (1, 0, 0)", "valence_spin_splitting_meV": 0, "valence_spin_splitting_coefficient_α_eV_Å": 0, "conduction_spin_splitting_meV": 0, "conduction_spin_splitting_coefficient_α_eV_Å": 0}, "structure": {"cell": {"a": 11.29, "b": 7.381, "c": 8.532, "beta": 118.35}, "sites": [["Cs", "8f", 0.1607, 0.1788, 0.1836], ["Ag", "4e", 0, 0.5952, 0.25], ["H", "4e", 0, 0.8397, 0.25], ["H", "8f", 0.1361, 0.4754, 0.4261]], "relaxed_in": "r²SCAN", "starting_structure": "a guess, made by putting other elements into another crystal's structure, and relaxing or resizing it with learned potentials"}, "ground_state": {"method": "r²SCAN", "program": "dft", "energy_above_hull_meV_per_atom": 11, "magnetic_order": "none"}, "notes_on_the_results": {"notes": ["Without the coupling, neither edge is a threefold level that lies clear of the other bands, so no split-off energy is given.", "The remaining notes are on the crystal's structure and ground state.", "The crystal lies 11 meV per atom above another structure of this formula, one from our own calculations in space group P2_1/c."]}, "run_times": {"this_property": ["r²SCAN+SOC single point with band energies (12 atoms, 36 k-points, with a search for the band edges over many further k-points): 12 s on 16 vCPUs (Intel Xeon)."]}}